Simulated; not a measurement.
{"formula": "Fe4Pt5Zn", "space_group": "P4/mmm", "property": "magnetocrystalline anisotropy and orbital moments", "method": {"name": "r²SCAN with spin–orbit coupling, in the projected form, by second variation, summed by tetrahedra", "program": "dft", "known_error": "On 20 ferromagnetic metals in our tests, given their measured structures and orders, it had the measured easy direction for 16 and the anisotropy constant within a factor of two for 10, but another order can reverse its sign. r²SCAN has no unique form for spins that can tilt. On 60 random magnets with small cells, in the DFT code but with smearing, older PAW data and coarser k-meshes, the spin–orbit part in its multicollinear form, which we trust less, differed from the projected form's by a median of 21%, and had the other sign for 6. In the projected form, second variation came within 10% of self-consistent runs for 56 of the 58 of those that had both."}, "notes": ["The anisotropy field is 2K/M, the magnetic hardness is √(K/μ₀M²), and the bound on the energy product is for a coercivity as large as that field.", "With so heavy an element, second variation can be a third off a self-consistent result.", "The anisotropy is for 0 K, and includes the dipolar energy. We haven't tested the orbital moments against measurements.", "An element's sites are numbered as they come in the structure.", "The remaining notes are on the crystal's structure and ground state.", "r²SCAN puts the magnetic metals Cr, Fe and Co too low in energy beside many of their compounds, so one that has been made can seem unstable, most of all where that element is among its competing phases.", "r²SCAN can give a metal moments that are too large, or that the real one lacks, and can choose the wrong order."], "structure": {"cell": {"a": 2.756, "c": 18.362}, "sites": [["Fe", "2g", 0, 0, 0.1004], ["Fe", "2g", 0, 0, 0.301], ["Pt", "1c", 0.5, 0.5, 0], ["Pt", "2h", 0.5, 0.5, 0.2008], ["Pt", "2h", 0.5, 0.5, 0.4003], ["Zn", "1b", 0, 0, 0.5]], "relaxed_in": "r²SCAN", "starting_structure": "a calculated one from the Alexandria database"}, "values": {"anisotropy_constant_MJ_per_m3": 5.3, "anisotropy_energy_meV_per_magnetic_atom": 1.2, "easy_axis": "c", "direction_is_clear_of_the_k_point_error": true, "anisotropy_field_T": 11, "magnetic_hardness_parameter": 2.14, "bound_on_the_energy_product_kJ_per_m3": 289, "spin_magnetisation_T": 1.2, "orbital_moments_μB": {"spins along c": {"Fe1": 0.067, "Fe2": 0.069, "Pt1": 0.081, "Pt2": 0.081, "Pt3": 0.043}, "spins along a": {"Fe1": 0.072, "Fe2": 0.058, "Pt1": 0.088, "Pt2": 0.087, "Pt3": 0.047}}}, "ground_state": {"method": "r²SCAN", "program": "dft", "energy_above_hull_meV_per_atom": 4, "magnetic_order": "ferromagnetic"}, "notes_on_the_results": {"notes": ["Spin–orbit coupling is added to the collinear state by second variation. In r²SCAN the spin moments within atomic spheres are Fe1 3.31, Fe2 3.31, Pt1 0.42, Pt2 0.42, Pt3 0.22 μB. The magnetic atoms are taken to be those of Fe1 and Fe2.", "The easy axis is c. Spins at right angles to it, along a, cost 1.15 meV per magnetic atom more, so K = 5.30 MJ/m³, to within about 0.22 from the k-points and how they are summed.", "In meV per magnetic atom, the energy along a less that along c is made of +1.14 from spin–orbit coupling in second variation with smearing, +0.08 from removing the smearing and −0.07 from the dipolar fields between the atoms (without a sample's shape). Half the change in each element's spin–orbit energy is Fe −0.31, Pt +1.31, Zn +0.01. That splits what two elements cause together equally between them, and would add up to the first part if second order were exact.", "Orbital moments are means over a site's atoms, projected on orthogonalised (Löwdin) atomic orbitals, in second variation, and positive where parallel to the atom's spin.", "The dipolar part is summed over the spin density of the run without spin–orbit coupling. It leaves out each atom's field on itself, taking an atom to be all the points that lie nearest to it.", "In its projected form, r²SCAN sees the spin density only along the direction that is being tested, so a tilt of the spins away from that direction has no exchange field.", "The finest k-mesh has 2,592 points. The directions' energies are summed on it by tetrahedra, which have no smearing but converge more slowly with the k-mesh. The density, the spin and orbital moments and the elements' shares have a Gaussian smearing of 0.1 eV. The PAW data and the cutoff, of 627 eV, are the defaults of the DFT code."]}, "run_times": {"this_property": ["r²SCAN single point (10 atoms, 324 k-points, spin-polarised): 43 s on 4 vCPUs (Intel Xeon).", "NumPy and SciPy, dipolar sum over the spin density: 8 s on 4 vCPUs (Intel Xeon).", "r²SCAN single point with force-theorem magnetic anisotropy, continued from the converged state, 2 runs (10 atoms, 324 k-points, spin-polarised): 2.2 min and 6.7 min (2,592-point k-mesh for the non-self-consistent bands) on 4 vCPUs (Intel Xeon).", "Together these used 39 vCPU-minutes."]}}